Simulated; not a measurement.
{"formula": "RhCuSn4", "space_group": "I4_1/amd", "property": "Bader charges", "method": {"name": "r²SCAN, with Bader's analysis of the density", "program": "our DFT code", "known_error": "In our tests on over 100 crystals, our DFT code's and VASP's mean charges of an element differed by 0.01 e in the median, and by about 0.3 e at most, in perchlorates, where our DFT code's match a calculation with all the electrons."}, "notes": ["A Bader charge is not an oxidation state: in a salt it's usually smaller, and in an alloy it also counts how the atoms share the space.", "Our own script averages the atoms' charges, and gives any maximum of the density on a bond between two like atoms of a non-metal or metalloid to those atoms.", "Electrons between the atoms, as in an electride, count as an atom's unless the density has a maximum there.", "The values leave out spin–orbit coupling.", "The remaining notes are on the crystal's structure and ground state.", "r²SCAN puts grey tin, the reference for Sn, about 0.1 eV per atom too far below white tin, the metal (against the real difference in Mehl et al., arXiv:2010.07168). So a metal's formation energy can be about 0.1 eV too high for each Sn atom, as our fit to measured intermetallics also finds, with a wide scatter. That changes its energy above the hull only where elemental Sn is a competing phase."], "values": {"mean_charges_e": {"Rh": -0.91, "Cu": -0.38, "Sn": 0.32}, "mean_basin_volumes_Å3": {"Rh": 20.9, "Cu": 15.7, "Sn": 23.1}}, "structure": {"origin_choice": 2, "cell": {"a": 6.358, "c": 12.782}, "sites": [["Rh", "4a", 0, 0.75, 0.125], ["Cu", "4b", 0, 0.25, 0.375], ["Sn", "16f", 0.2511, 0, 0]], "relaxed_in": "r²SCAN", "starting_structure": "a calculated one from the Alexandria database"}, "ground_state": {"method": "r²SCAN", "program": "our DFT code", "energy_above_hull_meV_per_atom": 33, "magnetic_order": "none"}, "notes_on_the_results": {"notes": ["The remaining notes are on the crystal's structure and ground state.", "The crystal's relaxation began in space group Imma with 12 atoms in the primitive cell, and ended within 0.03 Å of the higher symmetry of space group I4_1/amd."]}, "run_times": {"this_property": ["Our DFT code, r²SCAN single point with Bader charges (12 atoms, 320 k-points): 51 s on 16 vCPUs (AMD EPYC)."]}}